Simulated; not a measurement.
{"series": "Re on Ge's site in different crystals", "what_changes": "the host, in order of its band gap", "about": "These values are gathered from the members' own records, and the series may have further members that aren't given here. A pair of members is compared in the methods that have both. The methods disagree on it if two put it in opposite orders, each by more than any stated margin, and it's otherwise too close to tell if one is within that margin. Signs are counted likewise. A percentage is null where the mean size is within the margin. Agreement between methods doesn't show that they're right.", "quantities": [{"quantity": "the donor level, at which it stops being positive, in eV below the conduction-band bottom", "methods_and_checks": ["Each member is one guest atom in a supercell at one k-point, corrected for the cell's size, and usually by a larger cell in r²SCAN, which in narrow gaps has four. With VASP its structures were searched for in PBEsol and relaxed in r²SCAN, with rVV10 where that is named. The hybrids HSE06 and DD-RSH-CAM, in our DFT code, start mainly from those and from each other's, and r²SCAN's levels are set against HSE06's band edges, so the three aren't independent. Spin–orbit coupling is left out. Where an element has several sites, members may be on different ones. A value that isn't settled is left out, and the members' own records have further doubts. On 104 measured levels r²SCAN was 14% of the gap off on average, which passed our mark. It missed on 3d metals on a site and in Ge. On 105 measured levels HSE06 was 13% of the gap off on average, which passed our mark. It missed on 3d metals on a site, on interstitials and in Ge. On 98 measured levels DD-RSH-CAM was 16% of the gap off on average, which passed our mark. It missed on 3d metals on a site, on interstitials, in Ge, on single acceptors, on interstitial hydrogen and on 3d metals. The tests of the method as it's run here weren't blind: the calculation, and our rules for which values count, were refined after results on those cases had been seen, though nothing was fitted to them. In earlier blind tests against measurement, all three passed our mark on hydrogen and missed it on single donors, and r²SCAN passed it on 3d metals and missed it on single acceptors. A level in the gap is never negative, so the tally of signs says nothing here."], "members": [{"member": "Ge (Fd-3m)", "note": "None is counted, though there may be one, in each method."}, {"member": "GeTe (R3m)", "r²SCAN+rVV10": 0.36, "HSE06": 0.33, "DD-RSH-CAM": 0.22}, {"member": "GeSi3 (P-4m2)", "note": "None was found in each method."}, {"member": "GeSi (F-43m)", "note": "None was found in each method."}, {"member": "Ge4Se3S (P-1)", "r²SCAN+rVV10": 1.24, "HSE06": 1.2, "DD-RSH-CAM": 1.12}, {"member": "Ge4SeS3 (P-1)", "r²SCAN+rVV10": 1.34, "HSE06": 1.3, "DD-RSH-CAM": 1.2}, {"member": "GeSe2 (I-42d)", "note": "It isn't settled in DD-RSH-CAM.", "r²SCAN+rVV10": 1.5, "HSE06": 1.59}], "agreement": {"margin": 0.05, "all methods": {"on_each_member's_sign": {"agree": 4, "disagree": 0}, "on_each_pair's_order": {"agree": 6, "disagree": 0}}, "HSE06 against r²SCAN+rVV10": {"on_each_member's_sign": {"agree": 4, "disagree": 0}, "on_each_pair's_order": {"agree": 6, "disagree": 0}, "mean_difference": -0.005, "mean_absolute_difference_as_percent_of_the_mean_size": 4.5, "mean_absolute_difference_in_changes_between_members_as_percent_of_their_mean_size": 11.4}, "DD-RSH-CAM against r²SCAN+rVV10": {"on_each_member's_sign": {"agree": 3, "disagree": 0}, "on_each_pair's_order": {"agree": 3, "disagree": 0}, "mean_difference": -0.133, "mean_absolute_difference_as_percent_of_the_mean_size": 13.6, "mean_absolute_difference_in_changes_between_members_as_percent_of_their_mean_size": 2.0}}}, {"quantity": "the acceptor level, at which it turns negative, in eV above the valence-band top", "methods_and_checks": ["Each member is one guest atom in a supercell at one k-point, corrected for the cell's size, and usually by a larger cell in r²SCAN, which in narrow gaps has four. With VASP its structures were searched for in PBEsol and relaxed in r²SCAN, with rVV10 where that is named. The hybrids HSE06 and DD-RSH-CAM, in our DFT code, start mainly from those and from each other's, and r²SCAN's levels are set against HSE06's band edges, so the three aren't independent. Spin–orbit coupling is left out. Where an element has several sites, members may be on different ones. A value that isn't settled is left out, and the members' own records have further doubts. On 104 measured levels r²SCAN was 14% of the gap off on average, which passed our mark. It missed on 3d metals on a site and in Ge. On 105 measured levels HSE06 was 13% of the gap off on average, which passed our mark. It missed on 3d metals on a site, on interstitials and in Ge. On 98 measured levels DD-RSH-CAM was 16% of the gap off on average, which passed our mark. It missed on 3d metals on a site, on interstitials, in Ge, on single acceptors, on interstitial hydrogen and on 3d metals. The tests of the method as it's run here weren't blind: the calculation, and our rules for which values count, were refined after results on those cases had been seen, though nothing was fitted to them. In earlier blind tests against measurement, all three passed our mark on hydrogen and missed it on single donors, and r²SCAN passed it on 3d metals and missed it on single acceptors. A level in the gap is never negative, so the tally of signs says nothing here."], "members": [{"member": "Ge (Fd-3m)", "note": "A hydrogen-like model gives it in r²SCAN.", "r²SCAN": 0.01, "HSE06": 0.1, "DD-RSH-CAM": 0.06}, {"member": "GeTe (R3m)", "r²SCAN+rVV10": 0.46, "HSE06": 0.54, "DD-RSH-CAM": 0.42}, {"member": "GeSi3 (P-4m2)", "r²SCAN": 0.34, "HSE06": 0.34, "DD-RSH-CAM": 0.31}, {"member": "GeSi (F-43m)", "note": "A hydrogen-like model gives it in r²SCAN.", "r²SCAN": 0.03, "HSE06": 0.1, "DD-RSH-CAM": 0.08}, {"member": "Ge4Se3S (P-1)", "r²SCAN+rVV10": 0.53, "HSE06": 0.65, "DD-RSH-CAM": 0.65}, {"member": "Ge4SeS3 (P-1)", "r²SCAN+rVV10": 0.6, "HSE06": 0.71, "DD-RSH-CAM": 0.72}], "agreement": {"margin": 0.05, "all methods": {"on_each_member's_sign": {"agree": 4, "disagree": 0, "too_close_to_tell": 2}, "on_each_pair's_order": {"agree": 14, "disagree": 0, "too_close_to_tell": 1}}, "DD-RSH-CAM against HSE06": {"on_each_member's_sign": {"agree": 6, "disagree": 0}, "on_each_pair's_order": {"agree": 14, "disagree": 0, "too_close_to_tell": 1}, "mean_difference": -0.0333, "mean_absolute_difference_as_percent_of_the_mean_size": 9.0, "mean_absolute_difference_in_changes_between_members_as_percent_of_their_mean_size": 15.9}, "r²SCAN against HSE06": {"on_each_member's_sign": {"agree": 1, "disagree": 0, "too_close_to_tell": 2}, "on_each_pair's_order": {"agree": 2, "disagree": 0, "too_close_to_tell": 1}, "mean_difference": -0.0533, "mean_absolute_difference_as_percent_of_the_mean_size": 29.6, "mean_absolute_difference_in_changes_between_members_as_percent_of_their_mean_size": 37.5}, "r²SCAN+rVV10 against HSE06": {"on_each_member's_sign": {"agree": 3, "disagree": 0}, "on_each_pair's_order": {"agree": 3, "disagree": 0}, "mean_difference": -0.103, "mean_absolute_difference_as_percent_of_the_mean_size": 16.3, "mean_absolute_difference_in_changes_between_members_as_percent_of_their_mean_size": 23.5}}}, {"quantity": "formation energy from the elements at 0 K, with the Fermi level in mid-gap, in eV", "methods_and_checks": ["The guest comes from its element at 0 K, and any atom that it replaces returns to its own, so no compound limits their chemical potentials. The Fermi level is in the middle of HSE06's gap, and each method has its own lowest charge there. The elements have r²SCAN's structures and magnetic orders in each method, but for weak moments and moves worth under 0.05 eV, and any change that r²SCAN found in a larger supercell is added in each. Unless it's noted otherwise, the r²SCAN and rev-vdW-DF2 values are VASP's, shifted by our DFT code's difference from it on single points in r²SCAN. The HSE06 value comes from the same code and supercells as its levels, with no dispersion forces. The rev-vdW-DF2 value comes from single points in VASP on r²SCAN's structures and spins, at each charge within 0.5 eV of the lowest in r²SCAN. HSE06's and rev-vdW-DF2's formation energies haven't been checked against measurements."], "members": [{"member": "Ge (Fd-3m)", "note": "HSE06's value rests on elemental Re, and a hybrid is poorly suited to a metal with partly filled d bands.", "r²SCAN": 2.72, "HSE06": 2.92, "rev-vdW-DF2": 2.82}, {"member": "GeTe (R3m)", "note": "The charge in mid-gap is 0 in r²SCAN+rVV10, +1 in HSE06, 0 in rev-vdW-DF2. HSE06's value rests on elemental Re, and a hybrid is poorly suited to a metal with partly filled d bands.", "r²SCAN+rVV10": 2.73, "HSE06": 2.52, "rev-vdW-DF2": 3.13}, {"member": "GeSi3 (P-4m2)", "note": "HSE06's value rests on elemental Re, and a hybrid is poorly suited to a metal with partly filled d bands.", "r²SCAN": 2.61, "HSE06": 2.81, "rev-vdW-DF2": 2.57}, {"member": "GeSi (F-43m)", "note": "HSE06's value rests on elemental Re, and a hybrid is poorly suited to a metal with partly filled d bands.", "r²SCAN": 2.25, "HSE06": 2.44, "rev-vdW-DF2": 2.23}, {"member": "Ge4Se3S (P-1)", "note": "HSE06's value rests on elemental Re, and a hybrid is poorly suited to a metal with partly filled d bands.", "r²SCAN+rVV10": 1.77, "HSE06": 1.61, "rev-vdW-DF2": 2.19}, {"member": "Ge4SeS3 (P-1)", "note": "HSE06's value rests on elemental Re, and a hybrid is poorly suited to a metal with partly filled d bands.", "r²SCAN+rVV10": 1.58, "HSE06": 1.42, "rev-vdW-DF2": 2.01}], "agreement": {"margin": 0.1, "all methods": {"on_each_member's_sign": {"agree": 6, "disagree": 0}, "on_each_pair's_order": {"agree": 11, "disagree": 2, "too_close_to_tell": 2}}, "rev-vdW-DF2 against HSE06": {"on_each_member's_sign": {"agree": 6, "disagree": 0}, "on_each_pair's_order": {"agree": 11, "disagree": 2, "too_close_to_tell": 2}, "mean_difference": 0.205, "mean_absolute_difference_as_percent_of_the_mean_size": 17.0, "mean_absolute_difference_in_changes_between_members_as_percent_of_their_mean_size": 65.6}, "r²SCAN against HSE06": {"on_each_member's_sign": {"agree": 3, "disagree": 0}, "on_each_pair's_order": {"agree": 3, "disagree": 0}, "mean_difference": -0.197, "mean_absolute_difference_as_percent_of_the_mean_size": 7.2, "mean_absolute_difference_in_changes_between_members_as_percent_of_their_mean_size": 2.1}, "r²SCAN+rVV10 against HSE06": {"on_each_member's_sign": {"agree": 3, "disagree": 0}, "on_each_pair's_order": {"agree": 3, "disagree": 0}, "mean_difference": 0.177, "mean_absolute_difference_as_percent_of_the_mean_size": 9.5, "mean_absolute_difference_in_changes_between_members_as_percent_of_their_mean_size": 4.5}}}]}